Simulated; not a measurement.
{"formula": "Th2Zn", "space_group": "I4/mcm", "property": "plasma frequency and Fermi velocity", "method": {"name": "r²SCAN", "program": "The DFT code and BoltzTraP2 26.3.1", "known_error": "In our tests on 28 metals, its plasma frequencies missed the measured ones by 13% in the median and were mostly too high, most of all in the magnets Fe and FeSn, at 1.7 and 2.6 times the measured."}, "notes": ["BoltzTraP2 interpolated the bands from 847 irreducible k-points. The sums over the Fermi surface are at 300 K, without spin–orbit coupling. The plasma frequency is Drude's, unscreened. All electrons are taken to have one mean free path λ, which isn't calculated. Correlations that make electrons heavier are left out."], "structure": {"cell": {"a": 7.647, "c": 5.518}, "sites": [["Th", "8h", 0.1581, 0.6581, 0], ["Zn", "4a", 0, 0, 0.25]], "relaxed_in": "r²SCAN", "starting_structure": "a measured one from the Crystallography Open Database"}, "values": {"plasma_frequency_eV": 4.13, "rms_fermi_velocity_1e5_m_per_s": 4.38, "resistivity_times_mean_free_path_1e-16_ohm_m2": 13.7, "lowest_plasma_frequency_eV": 3.77, "highest_plasma_frequency_eV": 4.77, "resistivity_times_mean_free_path_along_best_axis_1e-16_ohm_m2": 11.0, "resistivity_times_mean_free_path_along_worst_axis_1e-16_ohm_m2": 15.5}, "ground_state": {"method": "r²SCAN", "program": "dft", "energy_above_hull_meV_per_atom": 0, "magnetic_order": "none"}, "notes_on_the_results": {"notes": ["The plasma frequency is 3.77 eV in the ab plane and 4.77 along c, with a root mean square of 4.13. On their own k-mesh, these sums have 0.92 states per eV and atom at the Fermi level.", "The resistivity times λ is 15.5 × 10⁻¹⁶ Ω m² in the ab plane and 11.0 along c, with a harmonic mean of 13.7."]}, "run_times": {"this_property": ["r²SCAN single point with band energies, 2 runs (6 atoms, 7×7×7 k-mesh): 16 s (bands at 60 k-points) and 20 s (bands at 134 k-points) on 4 vCPUs (AMD EPYC).", "r²SCAN single point with band energies, 5 runs (6 atoms, 7×7×7 k-mesh): from 11 s (bands at 351 k-points) to 22 s (bands at 847 k-points) on 16 vCPUs (AMD EPYC), summing to 77 s.", "BoltzTraP2, band interpolation and Boltzmann transport, 4 runs (6 atoms): from 6 s (8 bands, 60 irreducible k-points) to 8 s (10 bands, 351 irreducible k-points) on 4 vCPUs (AMD EPYC), summing to 27 s.", "Together these used 25 vCPU-minutes."]}}